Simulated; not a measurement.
{"formula": "RhIr7", "space_group": "Fm-3m", "property": "optical response and colour of a metal", "method": {"name": "r²SCAN", "program": "dft", "known_error": "In our tests on 21 metals, its reflectance near 633 nm missed the measured one by 4 percentage points in the median, but by 19 to 28 in copper, TiN and AuAl₂, and in an earlier test by 38 in VN."}, "notes": ["The spectrum is that of independent particles, without local fields or spin–orbit coupling. The free electrons' damping isn't calculated, but taken as 0.1 eV. The transitions between bands are smeared by 0.1 eV, and their lifetimes, which would smooth peaks and dips, are left out.", "A reflectance is a flat surface's at normal incidence, and the colour is that of its mirror reflection in daylight. They and ε are means over polarisations. The film is free-standing and has that mean ε, and the sunlight is AM1.5G. The sphere is far smaller than the wavelength, and a value for a range is a mean over photon energy.", "The lowest plasmon is taken as the first energy at which ε₁ rises through zero with an ε₂ under 2, or under 5 if that zero is sharp."], "structure": {"cell": {"a": 7.678}, "sites": [["Rh", "4a", 0, 0, 0], ["Ir", "4b", 0.5, 0.5, 0.5], ["Ir", "24d", 0, 0.25, 0.25]], "relaxed_in": "r²SCAN", "starting_structure": "a calculated one from the Alexandria database"}, "values": {"unscreened_plasma_energy_of_free_electrons_eV": 10.05, "lowest_plasmon_eV": null, "interband_onset_eV": null, "reflectance_percent": {"450 nm": 76, "550 nm": 74, "633 nm": 75, "650 nm": 75}, "permittivity_at_633_nm": {"ε1": -23, "ε2": 37}, "interband_ε2": {"0.5 eV": 69, "0.75 eV": 61, "1 eV": 46, "1.25 eV": 39, "1.5 eV": 35, "2 eV": 35, "3 eV": 17, "5 eV": 5.8}, "plasmonic_quality_−ε1/ε2_at_633_nm": 0.63, "colour_CIELAB": {"L*": 89, "a*": 1, "b*": -1, "C*": 1}, "sunlight_absorbed_by_an_opaque_piece_percent": 20, "daylight_through_a_10_nm_film_percent": 9, "absorption_of_a_small_sphere_in_water_um2_per_um3": {"400 to 700 nm": 6.8, "700 to 1350 nm": 1.8}, "mean_interband_ε2_from_800_to_2500_nm": 49}, "ground_state": {"method": "r²SCAN", "program": "dft", "energy_above_hull_meV_per_atom": 3, "magnetic_order": "none"}, "notes_on_the_results": {"notes": ["The mean ε₁ first rises through zero at 8.10 eV, but with an ε₂ of 3.0 that is too damped to count as a plasmon. With such a loss a zero counts only if its width is under a fifth of its energy, and this one's width is 3.85 eV. The mean ε has no plasmon up to 24 eV.", "The mean ε₂ of the transitions between bands is already over 1 at 0.3 eV, the lowest energy that is looked at, so no onset is given.", "The absorption of a small sphere of it in water has no strong, clear peak between 0.5 and 5 eV, but rises to 40 μm² per μm³ by 5 eV. The sphere's plasmon needs ε₁ near −3.5 and a small ε₂."]}, "run_times": {"this_property": ["r²SCAN single point with independent-particle optics (8 atoms, 8×8×8 k-mesh, 148 bands, k·p interpolation between the k-points): 73 s on 4 vCPUs (AMD EPYC)."]}}